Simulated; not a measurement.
{"formula": "RbCa2Nb3O10", "space_group": "P4/mmm", "property": "phonon spectrum", "method": {"name": "harmonic phonons by finite displacements in r²SCAN", "program": "Our DFT code for the forces and phonopy 4.13 for the interpolation, with our own scripts for the force constants and sums", "known_error": "In our tests of r²SCAN, 11 of 136 crystals with a measured structure had an imaginary mode, and in 7 crystals whose lowest mode was at 20i to 73i cm⁻¹, VASP's lay within 9 cm⁻¹ of it."}, "notes": ["The force constants are from frozen waves at 8 distinct wavevectors, on a superlattice that is at least 11 Å across.", "The LO–TO splitting is from Born charges and ε∞ found by perturbation theory in our DFT code with r²SCAN.", "The zone's boundary is listed only where a wave doubles the cell.", "The dispersion's lines are in the reciprocal axes of the conventional cell, and run from Γ up to the wave that doubles the primitive cell. A point with * is interpolated, which is least sure for the lowest branches, and can make a real mode imaginary. At ζ = 0 the longitudinal modes have their shift for that direction.", "A negative frequency is an imaginary one.", "The remaining notes are on the crystal's structure and ground state.", "A real form can lie above another if it is made at high pressure or temperature. DFT can also misrank two forms, as r²SCAN puts rutile above anatase, and hcp Co above bcc.", "The gap in r²SCAN is typically 20 to 30% too narrow, by our tests."], "caution": "Some of these results are doubtful; see the notes after them.", "values": {"has_imaginary_modes": true, "most_imaginary_frequency_cm-1": -227, "most_imaginary_at": "A", "highest_frequency_cm-1": 978, "optical_frequencies_at_gamma_cm-1": [-128, -128, 33, 33, 39, 39, 57, 73, 73, 98, 98, 109, 109, 110, 159, 170, 170, 180, 183, 183, 193, 193, 193, 197, 197, 217, 219, 219, 281, 281, 296, 296, 386, 442, 469, 574, 574, 576, 576, 638, 638, 660, 772, 896, 938], "frequencies_at_zone_boundary_cm-1": {"M": [-227, -176, -176, -71, -71, 42, 45, 45, 72, 72, 120, 120, 134, 138, 138, 139, 139, 146, 159, 188, 213, 213, 255, 325, 325, 346, 346, 351, 351, 372, 372, 403, 440, 440, 442, 442, 452, 453, 540, 540, 549, 606, 665, 787, 817, 901, 905, 978], "A": [-227, -176, -176, -74, -74, 42, 45, 45, 72, 72, 120, 120, 132, 132, 134, 146, 148, 148, 165, 182, 211, 211, 256, 327, 327, 344, 344, 352, 352, 372, 372, 403, 440, 440, 442, 442, 452, 452, 540, 540, 551, 606, 665, 787, 817, 899, 906, 978], "X": [-171, -8, 30, 48, 61, 69, 79, 82, 92, 93, 106, 117, 126, 127, 133, 143, 155, 164, 179, 188, 207, 209, 231, 254, 262, 265, 266, 311, 323, 323, 328, 354, 370, 372, 396, 421, 467, 479, 549, 551, 575, 626, 626, 760, 784, 884, 894, 929], "R": [-170, -48, 30, 48, 65, 67, 80, 81, 93, 95, 106, 109, 119, 130, 135, 159, 163, 168, 172, 197, 199, 207, 221, 254, 264, 264, 267, 312, 323, 323, 332, 354, 366, 370, 400, 419, 467, 479, 549, 551, 576, 626, 626, 761, 784, 882, 896, 929], "Z": [-128, -128, 9, 9, 27, 27, 42, 42, 45, 72, 72, 72, 98, 98, 110, 110, 114, 161, 170, 170, 180, 183, 183, 192, 192, 200, 200, 200, 216, 218, 218, 281, 281, 296, 296, 406, 468, 470, 574, 574, 576, 576, 638, 638, 772, 785, 933, 938]}, "dispersion_cm-1": {"(ζ, 0, 0)": {"ζ = 0": [-128, -72, 0, 0, 0, 33, 33, 39, 40, 57, 73, 90, 98, 109, 109, 109, 110, 159, 170, 180, 183, 183, 193, 193, 193, 196, 197, 217, 217, 219, 281, 281, 296, 296, 386, 399, 442, 469, 574, 576, 576, 601, 638, 660, 772, 842, 896, 938], "ζ = 1/4*": [-81, -34, 30, 33, 45, 61, 66, 71, 74, 85, 97, 110, 113, 137, 139, 147, 154, 173, 174, 183, 186, 194, 197, 206, 224, 230, 247, 264, 284, 285, 312, 318, 330, 347, 379, 388, 436, 457, 567, 568, 593, 625, 640, 725, 786, 891, 891, 929], "ζ = 1/2": [-171, -8, 30, 48, 61, 69, 79, 82, 92, 93, 106, 117, 126, 127, 133, 143, 155, 164, 179, 188, 207, 209, 231, 254, 262, 265, 266, 311, 323, 323, 328, 354, 370, 372, 396, 421, 467, 479, 549, 551, 575, 626, 626, 760, 784, 884, 894, 929]}, "(ζ, ζ, 0)": {"ζ = 0": [-128, -72, 0, 0, 0, 33, 33, 39, 40, 57, 73, 90, 98, 109, 109, 109, 110, 159, 170, 180, 183, 183, 193, 193, 193, 196, 197, 217, 217, 219, 281, 281, 296, 296, 386, 399, 442, 469, 574, 576, 576, 601, 638, 660, 772, 842, 896, 938], "ζ = 1/4": [-135, -89, -83, -26, 43, 48, 58, 65, 83, 89, 105, 118, 137, 141, 144, 148, 158, 167, 172, 178, 181, 215, 267, 270, 272, 275, 279, 289, 293, 299, 313, 343, 358, 384, 398, 401, 439, 453, 562, 563, 582, 624, 665, 764, 806, 894, 902, 939], "ζ = 1/2": [-227, -176, -176, -71, -71, 42, 45, 45, 72, 72, 120, 120, 134, 138, 138, 139, 139, 146, 159, 188, 213, 213, 255, 325, 325, 346, 346, 351, 351, 372, 372, 403, 440, 440, 442, 442, 452, 453, 540, 540, 549, 606, 665, 787, 817, 901, 905, 978]}, "(0, 0, ζ)": {"ζ = 0": [-128, -128, 0, 0, 0, 33, 33, 39, 39, 73, 73, 92, 98, 98, 109, 109, 110, 161, 170, 170, 180, 183, 183, 193, 193, 197, 197, 200, 217, 219, 219, 281, 281, 296, 296, 406, 469, 469, 574, 574, 576, 576, 638, 638, 772, 785, 932, 938], "ζ = 1/4*": [-128, -128, 6, 6, 28, 30, 30, 41, 41, 73, 73, 83, 98, 98, 110, 110, 113, 161, 170, 170, 180, 183, 183, 192, 192, 198, 198, 200, 216, 218, 218, 281, 281, 296, 296, 406, 468, 469, 574, 574, 576, 576, 638, 638, 772, 785, 933, 938], "ζ = 11/24*": [-128, -128, 9, 9, 27, 27, 42, 42, 45, 72, 72, 73, 98, 98, 110, 110, 114, 161, 170, 170, 180, 183, 183, 192, 192, 199, 199, 200, 216, 218, 218, 281, 281, 296, 296, 406, 468, 470, 574, 574, 576, 576, 638, 638, 772, 785, 933, 938], "ζ = 1/2": [-128, -128, 9, 9, 27, 27, 42, 42, 45, 72, 72, 72, 98, 98, 110, 110, 114, 161, 170, 170, 180, 183, 183, 192, 192, 200, 200, 200, 216, 218, 218, 281, 281, 296, 296, 406, 468, 470, 574, 574, 576, 576, 638, 638, 772, 785, 933, 938]}}, "density_of_states": {"bin_width_cm-1": 50, "percent_of_modes": [5, 9, 14, 10, 7, 6, 9, 6, 4, 3, 1, 5, 3, 1, 0, 3, 1, 3, 3, 1], "percent_imaginary": 5.9}, "mean_frequency_cm-1": null, "zero_point_energy_meV_per_atom": null, "vibrational_entropy_J_per_K_mol_atoms": null, "isochoric_heat_capacity_J_per_K_mol_atoms": null}, "structure": {"cell": {"a": 3.907, "c": 15.058}, "sites": [["Rb", "1a", 0, 0, 0], ["Ca", "2g", 0, 0, 0.3506], ["Nb", "1d", 0.5, 0.5, 0.5], ["Nb", "2h", 0.5, 0.5, 0.2179], ["O", "2e", 0, 0.5, 0.5], ["O", "2h", 0.5, 0.5, 0.1005], ["O", "2h", 0.5, 0.5, 0.3708], ["O", "4i", 0, 0.5, 0.2464]], "relaxed_in": "r²SCAN", "starting_structure": "a calculated one from the Materials Project"}, "ground_state": {"method": "r²SCAN", "program": "our DFT code", "energy_above_hull_meV_per_atom": 46, "magnetic_order": "none"}, "notes_on_the_results": {"notes": ["There are imaginary modes at 8 of the 8 wavevectors that were calculated. The lowest calculated mode is 227i cm⁻¹ at A. It has 100% of its kinetic energy on O, and moves the atoms mostly perpendicular to c. O moves furthest. So the crystal would distort at 0 K, unless zero-point motion prevents it. Heat can make such a structure stable, which harmonic phonons can't show.", "The optical frequencies at Γ are without the shift of the longitudinal modes, which takes none above the highest.", "The sums over the modes don't count as values, since they need every mode to be real. With every imaginary mode, which is 5.9% of all, taken as a real one of the same size, the sums over the zone give a mean frequency of 316 cm⁻¹, a zero-point energy of 58.7 meV per atom, and at 298 K an entropy of 25.9 and a heat capacity of 19.9 J/(K·mol of atoms). The lowest gap in the spectrum runs from 479 to 539 cm⁻¹.", "The remaining notes are on the crystal's structure and ground state.", "The crystal lies 46 meV per atom above another structure of this formula, one from OQMD in space group Pc."]}, "run_times": {"this_property": ["Our DFT code, r²SCAN single point (16 atoms, 128 k-points): 21 s on 4 vCPUs (AMD EPYC).", "Our DFT code, r²SCAN single point, 66 runs: from 8 s (16 atoms, 128 k-points) to 55 s (64 atoms, 32 k-points) on 16 vCPUs, summing to 27 min.", "Our DFT code, r²SCAN DFPT permittivity and Born charges with their ground state (16 atoms, 64 k-points, further k-points of its own for the field's response): 13 s on 16 vCPUs (AMD EPYC).", "phonopy, phonon spectrum and thermal properties from given force constants (16 atoms): 4 s on 4 vCPUs (Intel Xeon).", "phonopy, phonon density of states from given force constants (16 atoms): 2 s on 4 vCPUs (Intel Xeon).", "phonopy, phonon dispersion from given force constants (16 atoms): 2 s on 4 vCPUs (Intel Xeon).", "Together these used 7.3 vCPU-hours."]}}